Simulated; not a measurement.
{"formula": "KAg2MnCl8", "space_group": "P-1", "property": "orbital make-up of the electronic states", "method": {"name": "r²SCAN+U+rVV10 (U = 1.7 eV on Mn), with Löwdin's projections of the states", "program": "our DFT code", "known_error": "In our tests on eleven compounds of Cr to Ni, VASP's U, which acts on other orbitals than our DFT code's, gave the d states 1 to 9 points more of the valence edge, in one made the lowest empty state another band's, and moved the d states' centre up by up to 0.4 eV and the anion's p down by up to 0.6 in the five where those were compared, while another choice of orbitals often changes a share by 10 to 60% of itself."}, "notes": ["Our DFT code projects the states on free atoms' orbitals, made orthogonal by Löwdin's method, and our own script averages over energy, so counts and shares are approximate.", "A shell's centre is the mean energy of the middle 80% of its filled states, over all its element's atoms, and its marks are the means around their 10% and 90% points. Its count includes its share of the bonds, so a formally empty shell has one too.", "Energies are from the valence-band top, and states are counted down to −12 eV, or −17 for K 3p and Cl 3p. A shell may have gaps between its marks, so its centre is a mean and needn't be a level. Weight in a distant band can pull a mark far out, and the centre too.", "The U lowers the filled states of the shell that it acts on and raises the empty ones, so these figures depend on its size.", "The shares of the highest filled and the lowest empty state are means over any states that are degenerate with them. Those within 0.3 eV can differ, since a flatter band nearby can outweigh that state.", "The rest of the states lies in shells that aren't named, such as most elements' outer s, or in no orbital, as between the atoms. Most metals' empty p shells aren't projected on, so their neighbours' counts and shares take in part of that weight.", "The remaining notes are on the crystal's structure and ground state.", "r²SCAN+U+rVV10 can choose the wrong magnetic order, or give one to a crystal that really has none."], "caution": "The crystal's structure or ground state is in some doubt; see the notes after the results.", "values": {"filled_shells": {"K 3p": {"electrons_per_atom": 6.0, "centre_eV": -12.22, "lower_mark_eV": -12.3, "upper_mark_eV": -12.2}, "Ag 4d": {"electrons_per_atom": 9.5, "centre_eV": -3.26, "lower_mark_eV": -4.8, "upper_mark_eV": -1.5}, "Mn 3d": {"electrons_per_atom": 5.1, "centre_eV": -4.02, "lower_mark_eV": -5.1, "upper_mark_eV": -1.7}, "Cl 3p": {"electrons_per_atom": 5.5, "centre_eV": -2.34, "lower_mark_eV": -4.6, "upper_mark_eV": -0.8}}, "shares_within_0.3_eV_of_the_valence_band_top_percent": {"Cl 3p": 71, "Ag 4d": 26, "Mn 3d": 2, "the rest": 2}, "shares_within_0.3_eV_of_the_conduction_band_bottom_percent": {"Cl 3p": 63, "Ag 4d": 31, "Mn 3d": 3, "the rest": 3}, "shares_of_the_highest_filled_state_percent": {"Cl 3p": 73, "Ag 4d": 26, "the rest": 1}, "shares_of_the_lowest_empty_state_percent": {"Cl 3p": 61, "Ag 4d": 36, "the rest": 3}}, "structure": {"cell": {"a": 6.336, "b": 6.476, "c": 8.055, "alpha": 98.49, "beta": 115.43, "gamma": 80.15}, "sites": [["K", "1a", 0, 0, 0], ["Ag", "2i", 0.4593, 0.3866, 0.7652], ["Mn", "1b", 0, 0, 0.5], ["Cl", "2i", 0.1539, 0.2747, 0.4583], ["Cl", "2i", 0.2422, 0.7406, 0.3537], ["Cl", "2i", 0.2236, 0.4941, 0.9485], ["Cl", "2i", 0.315, 0.9521, 0.7778]], "relaxed_in": "r²SCAN+U+rVV10 (U = 1.7 eV on Mn)", "starting_structure": "a calculated one from the Alexandria database"}, "ground_state": {"method": "r²SCAN+U+rVV10", "program": "our DFT code", "energy_above_hull_meV_per_atom": 57, "magnetic_order": "antiferromagnetic"}, "notes_on_the_results": {"notes": ["The highest energy at which K 3p holds most of the states is −12.14 eV, and the next band begins 6.65 eV above that.", "The remaining notes are on the crystal's structure and ground state.", "The crystal's relaxation moved far from the starting structure.", "Started from a learned potential's guess instead, DFT relaxes the crystal into another form, with space group P-1 and 25.04 Å³ per atom, which is 12 meV per atom lower, and which the energy above the hull doesn't count.", "The electrons with a U may settle in several states, and this is the lowest that a search found in this cell.", "The crystal has moments on Ag, which has no U, and in our tests on such compounds the gap in r²SCAN+U+rVV10 was typically a third of HSE06's."]}, "run_times": {"this_property": ["Our DFT code, r²SCAN+U+rVV10 single point with density of states (24 atoms, 60 k-points, 324-point k-mesh for the density of states, spin-polarised): 4.8 min on 16 vCPUs (Intel Xeon)."]}}